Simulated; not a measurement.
{"formula": "MgHg2S3", "space_group": "Cmc2_1", "property": "point defect", "of": {"defect": "S vacancy", "site": ["S", "8b", 0.1608, 0.3306, 0.8799]}, "method": {"name": "HSE06 supercell at one k-point, with the atoms held where r²SCAN+rVV10 left them after a search in PBEsol, and corrected for its size", "program": "VASP 6.6.1, with our DFT code for the band gap and the permittivities, and pydefect 0.10.1 for the correction", "known_error": "Seven anion vacancies' levels were 0.5 eV from measured ones on average."}, "notes": ["Charges from +2 to −2 were calculated, in a supercell of 48 atoms whose images lie 9.8 Å apart. There, at one mean-value k-point, away from Γ, VASP relaxed 14 defect structures with PBEsol, and then, with r²SCAN+rVV10, the best at each charge that the defect held. A relaxation stops, often at its first step in the second functional, once it is predicted to gain under 4 meV more in the first or 8 meV in the second, and that gain is counted. One that runs out of steps may have up to 50 meV left. The size correction (after Kumagai and Oba) uses a static permittivity of 12.3 to 14.3 by axis. Of two sites it is on the one that is lowest at a charge of +2, by 0.39 eV in PBEsol. Its other charges were started only there, and on another site its levels may differ.", "The remaining notes are on the crystal's structure and ground state.", "Without spin–orbit coupling, a narrow gap in r²SCAN+rVV10 of a compound of Sb, Te, Hg or Tl can be too wide as well as too narrow."], "values": {"host_band_gap_eV": 1.75, "stable_charges": [2, 0], "transition_levels": [{"charges": "+2/0", "above_valence_band_eV": 1.19, "below_conduction_band_eV": 0.56}]}, "structure": {"cell": {"a": 12.297, "b": 7.113, "c": 6.719}, "sites": [["Mg", "4a", 0, 0.1656, 0], ["Hg", "8b", 0.1652, 0.3282, 0.4989], ["S", "4a", 0, 0.1514, 0.3625], ["S", "8b", 0.1608, 0.3306, 0.8799]], "relaxed_in": "r²SCAN+rVV10", "starting_structure": "a calculated one from the Alexandria database"}, "ground_state": {"method": "r²SCAN+rVV10", "program": "our DFT code", "energy_above_hull_meV_per_atom": 53, "magnetic_order": "none"}, "notes_on_the_results": {"notes": ["VASP then ran HSE06 on five of the defect's structures and on the perfect cell, with the atoms held. Those are the states that were stable in r²SCAN or might become so, and the hybrid hasn't tested any other charge. The valence-band top is the perfect cell's highest level, moved by r²SCAN's step from its k-point to the true top, and the gap of 1.8 eV is HSE06's by our DFT code. These values leave out spin–orbit coupling, which narrows the ground state's gap by 0.03 eV.", "As the Fermi level rises through the gap, the defect's charge goes from +2 to 0. (+2/0) lies 1.19 eV above the valence-band top and 0.56 eV below the conduction-band bottom. It takes more than one electron at once (negative U), and there the charge +1 lies 0.51 eV higher by a hydrogen-like estimate. No negative state was found to be stable in the gap.", "Counting from the valence-band top, the study from r²SCAN+rVV10's energies, in the same gap, has (+2/0) at 0.91 eV.", "At a charge of +2, its nearest Mg (at first 2.44 Å away) moves about 0.6 Å outwards, and its 3 nearest Hg (at first 2.55 Å away) move about 0.6 Å outwards. At a charge of 0, its nearest Mg (at first 2.44 Å away) moves about 0.55 Å outwards, and its 3 nearest Hg (at first 2.55 Å away) move about 0.65 Å inwards."]}, "run_times": {"this_property": ["Our DFT code, r²SCAN single point, 2 runs (12 atoms): 12 s (36 k-points) and 14 s (128 k-points) on 4 vCPUs (AMD EPYC).", "Our DFT code, r²SCAN single point with band energies, 2 runs (12 atoms, 36 k-points): 11 s (bands at 4 k-points) and 29 s (bands at 57 k-points) on 4 vCPUs (AMD EPYC).", "Our DFT code, HSE06 single point (12 atoms, 64 k-points): 79 s on 16 vCPUs (AMD EPYC).", "Our DFT code, r²SCAN single point with band energies (12 atoms, 64 k-points, bands at 4 k-points): 18 s on 4 vCPUs (AMD EPYC).", "Our DFT code, r²SCAN DFPT Γ-point phonons, permittivity and Born charges with their ground state (12 atoms, 96 k-points, 288-point k-mesh for the density and further k-points of its own for the field's response): 2.7 min on 16 vCPUs (AMD EPYC).", "pydefect, finite-size charge corrections, 21 runs: 2 to 4 s each on 4 vCPUs (AMD EPYC), summing to 54 s.", "Its runs, timed or not, include those on the perfect crystal, and the semilocal search for the defect's structures."]}}